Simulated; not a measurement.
{"step": "cyclo[CCCH2CHCHCHCHCH2]* → cyclo[CCCH2CHCHCHCHCH]* + H*", "face": "θ-CuAl₂(101)", "about": "Part of a network of reactions for the thermal atomic layer deposition of CuAl2 on itself. The slab was cut from the crystal at rev-vdW-DF2's lattice (a = 6.044, c = 4.870 Å), and is 6.3 Å thick, with its lowest 42% of atoms held and Al and Cu outermost. In rev-vdW-DF2 its surface energy is 20% above that of the lowest face that was tried, (001), at chemical potentials midway between those of the film's equilibria with its two neighbouring solids. In rev-vdW-DF2's tests of this slab with Cl, CO and an adatom, a finer k-mesh than the energies' moved an energy of adsorption by up to 0.03 eV (2.5%), a wider cell (where the site was the same) by 0.01 eV (1.1%), and more held layers by 0.11 eV (10.4%), where the percentages are of those energies' mean size. By rev-vdW-DF2's static energies this ending would take up more Al even at the film's Al-poor limit, so a lone fragment here binds to a face that would probably be partly covered. The film is taken to be this form of the crystal, though it may grow in another, or be amorphous.", "method": "Plane-wave PAW DFT in our DFT code. rev-vdW-DF2 made the structures and vibrations, from starts that learned potentials proposed, and r²SCAN+rVV10, optB88-vdW and RPBE are single points on those structures. optB88-vdW is close kin to rev-vdW-DF2, so their agreement shows little, and RPBE has no dispersion, so it binds large fragments too weakly. A star marks what is adsorbed. Each fragment is alone in its cell on a clean face, where a film that grows is crowded and rough. Energies are electronic, with no zero-point energy unless they say so. The slab is Al48Cu24, with its lowest 30 atoms held, in a cell of 1.41 nm² by 22.5 Å, with a dipole correction. Its k-mesh is 2×2 shifted for structures and 3×3 shifted for energies, which are extrapolated from a Gaussian smearing of 0.2 eV. Each energy had a search for lower electronic states. rev-vdW-DF2's also tested for a magnet, and the other methods have spin only where it found one. Wavenumbers are with the slab held still, so by the reduced mass the stretch of a bond to one of its atoms is too low, by up to about half where that atom is much the lighter. Reactants and products are each at their lowest found, and apart, from runs that aren't among those timed here. Atoms count as bonded within 1.22 times the sum of their covalent radii plus 0.1 Å, and hollows of different stacking aren't told apart.", "search": "The learned potential PET-MAD began 18 scans and 40 guesses with the bonds half made, and refined the lowest, which it also tried at 24 other places. Another learned potential climbed from 32 copies of the lowest tops. DFT tried 3 of the lowest paths, and a lower one may exist. Moves between sites and conformers are taken to be faster than the step. One calculator jumped between all these structures, which is the likely cause of any warning on its trajectory's energy.", "known_errors": ["Against 15 barriers of small molecules on Ru, Rh, Ir and NiAl, derived from measurements (three are those of functionals that match molecular beams, one of them RPBE), the mean absolute error was 0.41 eV (46% of the mean size) in rev-vdW-DF2, 0.50 (55%) in r²SCAN+rVV10, 0.35 (39%) in optB88-vdW and 0.16 (18%) in RPBE. On average rev-vdW-DF2 put the 7 from the gas 0.56 eV (77%) too low, the 5 splittings on the surface 0.29 eV (31%) too low and the 3 recombinations 0.28 eV (22%) too high. In rev-vdW-DF2, 29 differences between them of over 0.2 eV (0.87 on average) were 58% off, and 86% had the right sign. So rev-vdW-DF2 missed our pass mark (0.2 eV and 25%, with differences under 50% off and 85% right in sign). RPBE met it. Trends between faces are barely tested. No measured case had a halogen, a precursor or a large ligand, or was on Mo or a silicide.", "A random 162 steps were searched again on PET-MAD alone, about three times as hard and from another seed. In rev-vdW-DF2 its top was over 0.1 eV lower (about 14% of a typical barrier) in 24, and that much higher in 11. Only 10 of the lower ones were converged saddles that lead to the products, and those were at most 0.5 eV lower.", "As a test of the program alone, VASP made r²SCAN+rVV10 single points on the same structures for 1099 steps of smaller fragments without spin. Its barriers differed from our DFT code's by a mean 0.004 eV (0.6% of their mean size), and by at most 0.03."], "outcome": "The top is a saddle that was converged on DFT's forces, with a negative curvature along its mode. DFT relaxations from its two sides gave the structures before and after it. Those could stop at 0.05 eV/Å, so either may be a shelf and no true minimum.", "top_above_the_reactants_eV": {"rev-vdW-DF2": 1.12, "r²SCAN+rVV10": 1.12, "optB88-vdW": 1.17, "RPBE": 1.09, "range": "0.08 eV, 7% of their mean size (0.05 eV without RPBE)"}, "reaction_energy_eV": {"rev-vdW-DF2": -0.15, "r²SCAN+rVV10": -0.33, "optB88-vdW": -0.16, "RPBE": -0.32, "range": "0.18 eV, 75% of their mean size (0.18 eV without RPBE)", "signs": "agree"}, "rates": {"about": "By transition-state theory, at kT/h over the highest in free energy of the top and the two sides, with no tunnelling, diffusion or count of equivalent paths. Where two fragments meet, a constant is per site, and is to be multiplied by both coverages. The adsorbate's atoms vibrate harmonically on a rigid slab, with imaginary modes and those under 50 cm⁻¹ raised to that, which understates the entropy of what is loosely bound.", "°C": [200, 300, 400], "forward": {"rev-vdW-DF2_zero_point_change_to_the_top_eV": -0.21, "rev-vdW-DF2_prefactor_over_the_top_at_300_°C_per_s": "3.1e+13", "log10_rate_constant_per_s": {"rev-vdW-DF2": [3.6, 5.4, 6.7], "r²SCAN+rVV10": [3.7, 5.5, 6.8], "optB88-vdW": [3.1, 5.0, 6.4], "RPBE": [3.9, 5.7, 6.9], "range": [0.8, 0.7, 0.5], "range_without_RPBE": [0.6, 0.5, 0.4]}}, "backward": {"rev-vdW-DF2_zero_point_change_to_the_top_eV": -0.08, "rev-vdW-DF2_prefactor_over_the_top_at_300_°C_per_s": "5.2e+12", "log10_rate_constant_per_s": {"rev-vdW-DF2": [0.0, 2.2, 3.9], "r²SCAN+rVV10": [-2.0, 0.6, 2.5], "optB88-vdW": [-0.7, 1.7, 3.4], "RPBE": [-1.6, 0.9, 2.7], "range": [2.0, 1.6, 1.4], "range_without_RPBE": [2.0, 1.6, 1.4]}}}, "in_rev-vdW-DF2": {"apart": {"cyclo[CCCH2CHCHCHCHCH2]*": "C to 1 Al and 1 Cu (×2); C to 1 Al (×2)", "cyclo[CCCH2CHCHCHCHCH]*": "C to 1 Al and 1 Cu (×2); C to 1 Al", "H*": "H to 1 Al and 1 Cu"}, "along_the_path": {"before": {"eV_against_the_top_on_the_structures_mesh": -0.77, "parting_C14–H16_Å": 1.11, "bonded": "C to 1 Al and 1 Cu (×2)"}, "top": {"eV_against_the_top_on_the_structures_mesh": 0.0, "parting_C14–H16_Å": 1.58, "bonded": "C to 1 Al and 1 Cu (×2); C to 1 Al; H to 1 Al"}, "after": {"eV_against_the_top_on_the_structures_mesh": -0.94, "parting_C14–H16_Å": 3.37, "bonded": "C to 1 Al and 1 Cu (×2); C to 1 Al; H to 1 Al and 1 Cu"}}, "at_the_top": {"bonds_to_the_slab_Å": {"C1–Al(s)": [2.04], "C1–Cu(s)": [2.12], "C2–Al(s)": [1.99], "C2–Cu(s)": [2.16], "C10–Al(s)": [2.18], "H16–Al(s)": [1.78]}, "own_bonds_Å": {"C1–C2": 1.4, "C2–C3": 1.53, "C3–C6": 1.5, "C6–C8": 1.36, "C8–C10": 1.47, "C10–C12": 1.45, "C1–C14": 1.48, "C12–C14": 1.4}, "bader_charge_e": -2.27, "bader_charges_e": {"C1": -0.69, "C2": -0.73, "C3": 0.04, "C6": -0.08, "C8": -0.06, "C10": -0.44, "C12": -0.03, "C14": -0.04}, "work_function_eV": {"clean": 4.6, "with_it": 4.15}, "d_band_centre_of_the_bonded_atoms_when_clean_eV": -3.3, "largest_move_of_a_slab_atom_Å": 0.31, "wavenumbers_cm-1": "947i 95 103 150 170 229 230 275 317 326 374 436 475 540 598 641 712 723 779 796 811 838 871 903 922 947 997 1022 1083 1159 1172 1197 1228 1261 1332 1364 1369 1388 1418 1457 1569 2911 2966 2974 2998 3006 3026 3052", "structure_Å": "C1 0.00 0.00 1.12; C2 1.37 0.20 1.31; C3 1.93 0.93 2.53; H4 2.93 0.54 2.77; H5 1.27 0.73 3.39; C6 2.03 2.42 2.30; H7 3.02 2.86 2.31; C8 0.97 3.26 2.14; H9 1.22 4.32 2.00; C10 -0.48 2.99 2.13; H11 -1.00 3.89 2.51; C12 -1.15 1.78 2.55; H13 -1.99 1.94 3.23; C14 -1.03 0.47 2.08; H15 -1.43 -0.31 2.74; H16 -2.35 0.18 1.24; Al(s) -0.44 -1.19 -0.48; Cu(s) 0.68 1.28 -0.43; Al(s) 2.51 -0.57 -0.13; Al(s) -0.84 3.37 0.02; Al(s) -3.52 -0.25 -0.03"}}, "run_times": ["a search for a fragment's poses with the learned potential PET-MAD (88 atoms): 633 s on 16 vCPUs (AMD EPYC).", "a search for a step's saddles with the learned potential PET-MAD (88 atoms): 979 s on 16 vCPUs (AMD EPYC).", "rev-vdW-DF2 search for a saddle and its ends in our DFT code, with the learned potential PET-MAD choosing the steps (88 atoms): 654 s on 16 vCPUs (AMD EPYC).", "rev-vdW-DF2 relaxation of a slab in our DFT code (72 atoms): 53 s on 16 vCPUs (Intel Xeon).", "rev-vdW-DF2 single point on a slab in our DFT code, with a search for lower electronic states, 3 runs (72 to 88 atoms): 18 to 301 s each on 16 vCPUs (AMD EPYC, Intel Xeon).", "r²SCAN+rVV10 single point on a slab in our DFT code, with a search for lower electronic states, 2 runs (72 to 88 atoms): 146 to 152 s each on 16 vCPUs (AMD EPYC, Intel Xeon).", "optB88-vdW single point on a slab in our DFT code, with a search for lower electronic states, 2 runs (72 to 88 atoms): 28 to 136 s each on 16 vCPUs (AMD EPYC, Intel Xeon).", "RPBE single point on a slab in our DFT code, with a search for lower electronic states, 2 runs (72 to 88 atoms): 21 to 72 s each on 16 vCPUs (AMD EPYC, Intel Xeon).", "searches for saddles and their ends with a learned potential, and not DFT (88 atoms): 18 s on one shared H100.", "rev-vdW-DF2 force constants of an adsorbate by finite differences in our DFT code, 3 runs (88 atoms): 355 to 1,310 s each on 16 vCPUs (AMD EPYC, Intel Xeon)."]}